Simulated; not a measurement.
{"material": "amorphous SiO₂/largely crystalline HfO₂ with an oxide layer of 75% Sr and 25% Sn", "family": "dipole layers between amorphous silica and largely crystalline hafnia", "design": {"dopant": "Sr", "codopant": "Sn", "share": 25}, "added_cations_1e14_per_cm2": {"Sn": 1.81, "Sr": 5.44}, "method": "Learned potentials made this structure. NEP89 quenched the two films, and PET-MAD relaxed them, and then, with every mass set to 25 u, melted the middle of the stack at 5000 K, held it at 3200 K for 4.5 ps, cooled it to 1400 K in 9 ps and then to 100 K, and relaxed it. r²SCAN at 500 eV (PAW, Γ point, dipole correction) then relaxed it for up to 12 steps, towards 0.12 eV/Å. Atoms tagged 0 stayed where the potentials put them, and those tagged 2 moved as one body. The undoped stacks' and crystalline oxides' values were calculated beforehand in the DFT code, with the same PAW files. A threshold shift is the vacuum step of a blank, which is the same stack with a layer of HfO₂, less this stack's.", "check_against_measurements": "This method missed its check: for six elements, differences between mean shifts were 0.32 V off, where 0.25 was allowed and predicting no change gives 0.44. That supports a large change's direction, and not its size. The other quantities are unchecked. No measured shift was compared for Sn. Measured with Sr alone, in other stacks: the most negative of five caps of unknown dose (Kirsch et al., Applied Physics Letters, 2008), whose shifts were 0.25 to 0.6 V in size (Sivasubramani et al., VLSI Symposium 2007).", "limits": "There is no silicon channel, gate metal or fixed charge, and the layer was put at the interface by hand. The potentials have no explicit long-range electrostatics. PET-MAD's energies favour large dipoles more than r²SCAN's do, so it probably exaggerates differences between layers. The slab's free faces can set its gap. The melt's height is fixed by an assumed volume for each oxide, which the added thickness mostly repeats.", "note": "This is one small glass. Its step scatters from glass to glass by 0.6 to 1.2 V, depending on the layer, so only the mean of many is a prediction. A state's shares are as the DFT code divides it among the atoms, and another division would give other shares.", "zero_of_the_shifts": "The blank only adds HfO₂ to HfO₂, which should shift nothing, yet its vacuum step lies 0.26 ± 0.05 V from that of the stack with no layer, for an unknown cause. So the zero of these shifts is unsure by about that much, and those from the blank were mostly more negative than the measured ones.", "threshold_shift_of_all_cells_V": {"mean": -0.89, "standard_error": 0.088, "cells": 121, "mean_from_the_stack_with_no_layer": -0.623}, "left_out_of_the_mean_because": "the gap was under 0.2 eV", "r2SCAN": {"vacuum_step_hafnia_less_silica_eV": -0.768, "slab_gap_eV": 0.003, "highest_filled_state_shares": {"O": 0.95, "Si": 0.0, "Hf": 0.03, "Sr": 0.01, "Sn": 0.01}, "lowest_empty_state_shares": {"O": 0.58, "Si": 0.03, "Hf": 0.0, "Sr": 0.0, "Sn": 0.39}, "threshold_shift_V": -0.66, "largest_force_left_eV_per_angstrom": 0.251, "dopants": {"Sn": {"effective_coordination_number": 3.92, "oxygen_bond_angstrom": 2.03, "share_of_its_oxygens_on_Si": 1.0, "share_of_its_oxygens_on_Hf": 0.12}, "Sr": {"effective_coordination_number": 5.23, "oxygen_bond_angstrom": 2.529, "share_of_its_oxygens_on_Si": 0.5, "share_of_its_oxygens_on_Hf": 0.58}}, "Si_O_Si_bridges": 40, "oxygens_on_one_Si": 16, "O_O_bonds": 0}, "structure_from_the_learned_potentials": {"cell_angstrom": [10.5, 10.5, 29.0], "elements": "O Si Si Si O O O Si O O O Si Si O Si O Si Si Si O Si O O Si O O O Si Si O O O O O Si O O Si O O Si O O O O Si O O Si O O O O Si O Si O O O Si Si O O Si O O O O O O O O O O O O O O O Hf O O O Hf O O O Hf O O Hf O Hf O O O O Hf O O O Hf O O Hf O O Hf Hf Hf O O O Hf O Hf O O O O O Hf Hf Hf Hf O O O Hf Hf O O Hf O O O Hf Hf Hf O Hf O O O Sr O O Sn O Sr O O O O O Sr Sr O Sn O Sr Sr", "tags": "001111000001101110010001101001100011101001111100110101001111100011011110122121111112121212212111211222211221211221212212121221111222122211212221111111111111111111", "positions_angstrom": [[3.377, 3.662, 5.736], [4.443, 4.417, 6.72], [7.156, 6.574, 8.909], [2.552, 9.936, 15.44], [6.692, 6.724, 12.546], [7.604, 2.402, 13.808], [4.053, 10.207, 8.185], [3.452, 9.07, 7.182], [10.32, 10.194, 5.55], [0.429, 7.787, 6.833], [9.6, 4.135, 7.048], [10.271, 6.288, 13.724], [4.285, 0.597, 9.478], [0.727, 4.237, 5.092], [4.061, 1.892, 14.77], [3.068, 1.7, 9.59], [0.605, 8.063, 11.246], [1.226, 7.245, 8.182], [0.24, 4.218, 8.166], [2.458, 2.414, 14.628], [5.361, 7.169, 6.665], [0.87, 9.965, 8.005], [9.397, 2.346, 5.059], [8.586, 9.084, 10.112], [0.408, 1.386, 9.962], [4.699, 8.564, 6.278], [0.784, 3.358, 11.976], [9.644, 3.925, 5.461], [10.428, 0.563, 8.68], [1.961, 8.714, 11.665], [9.119, 10.172, 9.052], [4.219, 6.012, 6.597], [7.773, 5.666, 7.692], [6.551, 6.678, 5.672], [10.401, 2.726, 10.75], [4.14, 3.767, 10.795], [10.232, 3.855, 9.601], [0.819, 9.331, 6.505], [1.174, 0.369, 15.524], [2.749, 7.837, 8.02], [1.814, 3.294, 5.939], [8.255, 7.633, 9.434], [8.95, 2.555, 11.425], [2.334, 8.588, 14.662], [4.379, 6.11, 11.847], [0.929, 1.708, 14.636], [6.019, 4.172, 6.328], [0.948, 5.666, 8.278], [6.318, 2.652, 12.782], [5.386, 1.804, 9.17], [9.992, 1.498, 7.426], [9.667, 8.924, 11.33], [1.41, 1.772, 5.529], [4.198, 2.921, 9.453], [2.364, 9.515, 6.054], [7.235, 5.285, 6.182], [10.457, 2.932, 15.162], [10.45, 1.19, 13.442], [0.651, 7.681, 9.639], [6.165, 10.462, 11.597], [5.922, 5.614, 11.633], [4.112, 3.984, 8.245], [5.928, 7.349, 8.192], [10.37, 1.303, 5.845], [6.53, 5.692, 10.116], [6.187, 9.804, 13.041], [1.483, 3.366, 7.537], [7.207, 9.681, 10.648], [4.696, 10.255, 10.815], [6.376, 4.191, 12.292], [4.858, 2.382, 13.452], [8.346, 4.826, 5.066], [3.256, 7.46, 18.479], [3.42, 5.438, 22.123], [10.418, 0.187, 22.12], [8.827, 1.454, 20.251], [6.918, 7.965, 21.933], [2.665, 2.004, 17.823], [4.955, 2.237, 16.032], [3.526, 8.721, 19.914], [5.07, 6.741, 20.334], [1.505, 1.599, 20.28], [1.541, 9.317, 19.952], [10.419, 3.964, 23.509], [8.144, 0.118, 16.449], [8.668, 2.67, 23.88], [7.02, 4.317, 18.051], [1.669, 1.3, 22.403], [5.251, 1.608, 20.354], [5.168, 7.922, 23.889], [3.42, 3.962, 23.506], [6.126, 7.255, 15.548], [5.171, 1.3, 22.403], [6.887, 4.835, 15.437], [1.725, 6.697, 20.366], [7.063, 1.567, 18.367], [3.418, 2.711, 21.92], [8.768, 0.253, 18.331], [10.476, 9.434, 18.028], [1.673, 5.11, 23.94], [3.419, 0.184, 22.117], [8.669, 6.556, 22.42], [1.668, 2.67, 23.874], [4.826, 3.969, 19.659], [3.438, 5.623, 19.403], [8.669, 10.367, 23.937], [10.42, 5.44, 22.128], [6.877, 7.933, 19.818], [10.418, 9.22, 23.516], [1.599, 0.282, 18.411], [4.007, 5.274, 17.409], [5.169, 2.669, 23.875], [10.412, 2.715, 21.922], [8.718, 5.403, 18.724], [5.17, 5.109, 23.939], [10.433, 8.065, 19.703], [10.41, 7.967, 21.934], [8.666, 7.924, 23.895], [7.122, 6.836, 18.149], [6.918, 2.713, 21.921], [10.082, 4.078, 18.119], [8.668, 1.303, 22.406], [6.702, 2.966, 19.756], [5.171, 6.552, 22.417], [6.92, 3.962, 23.508], [8.495, 9.157, 19.595], [3.465, 0.188, 19.308], [8.547, 4.01, 20.17], [7.401, 6.391, 14.329], [3.419, 9.218, 23.512], [6.921, 5.438, 22.125], [1.67, 10.365, 23.934], [10.305, 2.835, 19.75], [5.168, 10.365, 23.935], [1.666, 7.924, 23.887], [8.671, 5.111, 23.941], [5.876, 5.746, 16.949], [3.402, 2.395, 19.687], [6.919, 9.218, 23.515], [2.131, 4.079, 19.446], [1.669, 6.553, 22.417], [6.92, 0.185, 22.12], [3.417, 7.963, 21.932], [8.696, 6.711, 20.343], [8.468, 10.036, 14.108], [9.2, 7.431, 14.396], [2.756, 9.699, 17.016], [9.508, 3.09, 13.26], [3.807, 0.244, 14.765], [5.126, 0.198, 17.47], [5.504, 9.194, 19.353], [10.377, 1.498, 18.184], [6.449, 1.551, 11.618], [9.124, 5.072, 13.537], [0.254, 6.765, 12.241], [7.512, 2.643, 16.254], [3.965, 8.447, 12.865], [10.222, 6.738, 18.24], [2.648, 5.1, 11.222], [0.866, 5.88, 14.795], [1.695, 4.016, 16.773], [0.884, 7.697, 16.398]]}, "structure_after_r2SCAN": {"cell_angstrom": [10.5, 10.5, 29.0], "elements": "O Si Si Si O O O Si O O O Si Si O Si O Si Si Si O Si O O Si O O O Si Si O O O O O Si O O Si O O Si O O O O Si O O Si O O O O Si O Si O O O Si Si O O Si O O O O O O O O O O O O O O O Hf O O O Hf O O O Hf O O Hf O Hf O O O O Hf O O O Hf O O Hf O O Hf Hf Hf O O O Hf O Hf O O O O O Hf Hf Hf Hf O O O Hf Hf O O Hf O O O Hf Hf Hf O Hf O O O Sr O O Sn O Sr O O O O O Sr Sr O Sn O Sr Sr", "tags": "001111000001101110010001101001100011101001111100110101001111100011011110122121111112121212212111211222211221211221212212121221111222122211212221111111111111111111", "positions_angstrom": [[3.377, 3.662, 5.736], [4.443, 4.417, 6.72], [7.148, 6.568, 8.914], [2.522, 10.014, 15.482], [6.538, 6.745, 12.569], [7.595, 2.405, 13.872], [4.053, 10.207, 8.185], [3.452, 9.07, 7.182], [10.32, 10.194, 5.55], [0.429, 7.787, 6.833], [9.6, 4.135, 7.048], [10.34, 6.363, 13.835], [4.354, 0.58, 9.476], [0.727, 4.237, 5.092], [4.092, 1.962, 14.841], [3.153, 1.7, 9.632], [0.685, 8.026, 11.284], [1.226, 7.245, 8.182], [0.24, 4.218, 8.166], [2.509, 2.559, 14.742], [5.361, 7.169, 6.665], [0.87, 9.965, 8.005], [9.397, 2.346, 5.059], [8.64, 9.043, 10.17], [0.425, 1.402, 9.96], [4.699, 8.564, 6.278], [1.31, 3.461, 11.621], [9.644, 3.925, 5.461], [10.428, 0.563, 8.68], [2.013, 8.738, 11.702], [9.157, 10.145, 9.116], [4.219, 6.012, 6.597], [7.773, 5.666, 7.692], [6.551, 6.678, 5.672], [10.582, 2.794, 10.734], [4.28, 3.775, 10.752], [10.207, 3.86, 9.585], [0.819, 9.331, 6.505], [1.134, 0.404, 15.368], [2.749, 7.837, 8.02], [1.814, 3.294, 5.939], [8.244, 7.616, 9.474], [9.194, 2.803, 11.547], [2.446, 8.592, 14.804], [4.272, 6.025, 11.922], [1.014, 1.833, 14.627], [6.019, 4.172, 6.328], [0.948, 5.666, 8.278], [6.321, 2.659, 12.825], [5.46, 1.782, 9.129], [9.992, 1.498, 7.426], [9.725, 8.822, 11.375], [1.41, 1.772, 5.529], [4.284, 2.894, 9.411], [2.364, 9.515, 6.054], [7.235, 5.285, 6.182], [10.426, 2.91, 15.268], [10.718, 1.53, 13.25], [0.71, 7.643, 9.679], [6.229, 10.477, 11.656], [5.867, 5.587, 11.64], [4.112, 3.984, 8.245], [5.928, 7.349, 8.192], [10.37, 1.303, 5.845], [6.471, 5.707, 10.13], [6.184, 9.879, 13.126], [1.483, 3.366, 7.537], [7.309, 9.676, 10.784], [4.798, 10.262, 10.814], [6.408, 4.204, 12.337], [4.857, 2.42, 13.482], [8.346, 4.826, 5.066], [3.208, 7.578, 18.606], [3.389, 5.485, 22.254], [10.388, 0.234, 22.251], [8.765, 1.504, 20.358], [6.888, 8.012, 22.064], [2.69, 2.054, 17.973], [5.003, 2.304, 16.084], [3.545, 8.793, 20.101], [5.037, 6.832, 20.446], [1.473, 1.671, 20.396], [1.532, 9.303, 20.114], [10.389, 4.011, 23.64], [8.12, 0.182, 16.554], [8.637, 2.717, 24.011], [7.031, 4.377, 18.119], [1.638, 1.347, 22.534], [5.236, 1.661, 20.451], [5.138, 7.969, 24.02], [3.389, 4.009, 23.637], [6.254, 7.307, 15.568], [5.14, 1.346, 22.534], [6.95, 4.862, 15.463], [1.773, 6.669, 20.439], [7.058, 1.642, 18.471], [3.387, 2.758, 22.051], [8.75, 0.312, 18.432], [10.482, 9.504, 18.172], [1.642, 5.157, 24.071], [3.388, 0.231, 22.248], [8.639, 6.603, 22.551], [1.638, 2.717, 24.005], [4.84, 4.035, 19.776], [3.505, 5.684, 19.486], [8.639, 10.414, 24.068], [10.389, 5.487, 22.258], [6.846, 7.982, 19.95], [10.388, 9.266, 23.647], [1.55, 0.332, 18.61], [4.057, 5.438, 17.477], [5.139, 2.716, 24.006], [10.381, 2.762, 22.053], [8.714, 5.469, 18.836], [5.139, 5.156, 24.07], [10.321, 8.156, 19.809], [10.38, 8.014, 22.065], [8.636, 7.97, 24.026], [7.093, 6.901, 18.258], [6.887, 2.76, 22.052], [10.073, 4.124, 18.281], [8.638, 1.35, 22.537], [6.71, 3.014, 19.885], [5.141, 6.598, 22.548], [6.89, 4.009, 23.639], [8.448, 9.219, 19.68], [3.421, 0.238, 19.465], [8.511, 4.079, 20.295], [7.409, 6.386, 14.304], [3.389, 9.265, 23.643], [6.891, 5.485, 22.256], [1.64, 10.412, 24.065], [10.223, 2.865, 19.902], [5.138, 10.412, 24.066], [1.636, 7.97, 24.018], [8.64, 5.158, 24.072], [5.958, 5.801, 16.995], [3.396, 2.462, 19.864], [6.889, 9.264, 23.646], [2.181, 4.164, 19.492], [1.639, 6.6, 22.548], [6.89, 0.232, 22.251], [3.386, 8.01, 22.063], [8.664, 6.78, 20.451], [8.439, 9.93, 14.333], [9.173, 7.48, 14.296], [2.672, 9.869, 17.082], [9.429, 3.144, 13.437], [3.783, 0.336, 14.821], [5.075, 0.325, 17.651], [5.489, 9.265, 19.476], [10.365, 1.555, 18.306], [6.516, 1.58, 11.651], [9.214, 5.113, 13.588], [0.45, 6.708, 12.328], [7.506, 2.682, 16.366], [4.0, 8.499, 12.933], [10.205, 6.822, 18.354], [2.69, 4.938, 11.167], [0.86, 5.964, 14.981], [1.618, 3.991, 16.947], [1.47, 7.549, 16.8]]}, "run_times": ["melt and quench of 2 cells with the learned potential PET-MAD, 64 runs (162 atoms): 2,131 to 4,715 s each on 4 vCPUs (AMD EPYC, Intel Xeon).", "r²SCAN relaxation, 127 runs (162 atoms): 116 to 2,075 s each on 16 vCPUs (AMD EPYC, Intel Xeon).", "HSE06 single point, 3 runs (162 atoms): 518 to 958 s each on 16 vCPUs (AMD EPYC)."]}